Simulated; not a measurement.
{"formula": "Rb2AcNpO6", "space_group": "Fm-3m", "property": "Mössbauer parameters", "of": {"nucleus": "237Np"}, "method": {"name": "r²SCAN", "program": "dft", "known_error": "In our tests its isomer shifts missed 6 measured ones by 6 mm/s on average, of a range of 92."}, "notes": ["The parameters are for atoms at rest. They are calculated with harder PAW data than usual. Velocities are for the γ ray of 59.54 keV.", "The isomer shift is against NpAl₂, from the density at the nucleus by a straight line that is fitted to the measured shifts of 6 sites. So few sites, of which only one is in a metal, make the known error itself unsure. The one of Np(VI) was missed by 16 mm/s when it was left out of the fit.", "The values leave out spin–orbit coupling.", "The remaining notes are on the crystal's structure and ground state.", "Where empty 5f levels set the gap, that in r²SCAN can be far narrower than a hybrid functional's, and we haven't tested it against measurement.", "With spin–orbit coupling a gap in r²SCAN is usually too narrow, so it needn't be nearer the real one than the gap without."], "structure": {"cell": {"a": 8.987}, "sites": [["Rb", "8c", 0.25, 0.25, 0.25], ["Ac", "4a", 0, 0, 0], ["Np", "4b", 0.5, 0.5, 0.5], ["O", "24e", 0.2752, 0, 0]], "relaxed_in": "r²SCAN", "starting_structure": "a calculated one from the Alexandria database"}, "values": {"sites": {"Np": {"isomer_shift_mm_per_s": -83, "quadrupole_coupling_mm_per_s": 0}}}, "ground_state": {"method": "r²SCAN", "program": "dft", "energy_above_hull_meV_per_atom": 14, "magnetic_order": "none"}, "run_times": {"this_property": ["r²SCAN single point with electric field gradients (10 atoms, 6×6×6 k-mesh, 800 eV cutoff): 17 s on 4 vCPUs (AMD EPYC)."]}}